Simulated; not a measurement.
{"formula": "KEuGeS4", "space_group": "P2_1/m", "property": "a calculation that gave no result", "of": "the optical frequencies, with the atoms that move in each", "method": {"name": "lattice dynamics at Γ, starting from the crystal as relaxed in LDA", "program": "our DFT code", "in_general": "The harmonic frequencies at the zone centre of the primitive cell are calculated in the ground state's own method and magnetic order, for a metal or an insulator. They leave out the longitudinal shift, anharmonicity and the rest of the zone, so they can't show that a crystal is stable. Against 15 or more crystals' measurements, r²SCAN's and HSE06's highest frequency was typically 2 or 3% off, more if soft. Our DFT code gives the force constants, or VASP the forces on displaced atoms, from which our own scripts take them. The scripts impose the crystal's symmetry and the acoustic sum rule, and find the modes."}, "notes": ["Its times may leave out other runs that it had begun."], "structure": {"cell": {"a": 6.639, "b": 6.003, "c": 8.552, "beta": 107.1}, "sites": [["K", "2e", 0.2327, 0.25, 0.4403], ["Eu", "2e", 0.2594, 0.25, 0.9423], ["Ge", "2e", 0.73, 0.25, 0.8146], ["S", "2e", 0.909, 0.25, 0.0755], ["S", "2e", 0.9222, 0.25, 0.6497], ["S", "4f", 0.4896, 0.5179, 0.7716]], "relaxed_in": "LDA", "starting_structure": "a measured one from the Crystallography Open Database"}, "notes_on_the_results": {"notes": ["It was stopped before it finished."]}, "run_times": {"this_calculation": ["Our DFT code, LDA DFPT Γ-point phonons with their ground state, unfinished (28 atoms, 140 k-points, spin-polarised): 20 h on 16 vCPUs (Intel Xeon)."]}}